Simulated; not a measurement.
{"formula": "SiC", "space_group": "R3m", "property": "surface energy and band edges", "of": {"face": "(0 0 0 1)", "terminations": ["C, with Si at 0.63 Å beneath it as cut", "Si, with C at 0.63 Å beneath it as cut"], "pattern": "2 of 2 that end so"}, "method": {"name": "r²SCAN on a slab", "program": "dft"}, "notes": ["The cut breaks 12.2 Si–C (1.89 Å) bonds per nm², for the two new faces together.", "The slab's two sides differ, so its energy and stress are their means, and any pair of numbers is in the order of the terminations.", "The slab is bare and stoichiometric. A learned potential (PET-OMat) chose its cut.", "The remaining notes are on the crystal's structure and ground state.", "The gap in r²SCAN is typically 20 to 30% too narrow, by our tests."], "caution": "Some of these results are doubtful; see the notes after them.", "values": {"mean_surface_energy_J_per_m2": null, "ionisation_energy_eV": null, "electron_affinity_eV": null}, "structure": {"cell": {"a": 3.079, "c": 60.41}, "sites": [["Si", "3a", 0, 0, 0], ["Si", "3a", 0, 0, 0.0834], ["Si", "3a", 0, 0, 0.2083], ["Si", "3a", 0, 0, 0.2917], ["Si", "3a", 0, 0, 0.4584], ["Si", "3a", 0, 0, 0.5833], ["Si", "3a", 0, 0, 0.7084], ["Si", "3a", 0, 0, 0.8333], ["C", "3a", 0, 0, 0.0312], ["C", "3a", 0, 0, 0.1146], ["C", "3a", 0, 0, 0.2395], ["C", "3a", 0, 0, 0.3229], ["C", "3a", 0, 0, 0.4896], ["C", "3a", 0, 0, 0.6147], ["C", "3a", 0, 0, 0.7397], ["C", "3a", 0, 0, 0.8646]], "relaxed_in": "r²SCAN", "starting_structure": "a measured one from the Crystallography Open Database", "slab": {"atoms": 32, "thickness_A": 40.3, "surface_cell": {"a": 3.08, "b": 3.08, "gamma": 120.0}}}, "ground_state": {"method": "r²SCAN", "program": "dft", "energy_above_hull_meV_per_atom": 0, "magnetic_order": "none"}, "notes_on_the_results": {"notes": ["As cut, the slab has an electric field inside, from a polar cut or from charge that passes between its sides, and it wasn't relaxed. Another termination of this face needn't have one. Such a field tilts a slab's levels, and makes its energy depend on its thickness. So its figures are unreliable, and none is given as a value."], "on_the_method": {"known_error": "None applies, since it gives no value."}}, "run_times": {"this_property": ["The learned potential PET-OMat, first guess at the structure, which DFT may not use (16 atoms): 11 s on 4 vCPUs (AMD EPYC).", "The learned potential PET-OMat, screening and relaxations of candidate slabs, 4 runs (at most 128 atoms): from 49 s (1 face) to 15 min (14 faces) on 16 vCPUs (AMD EPYC), summing to 25 min.", "r²SCAN relaxation in a fixed cell (112 atoms, 4 k-points, cell with vacuum, 5 steps): 4 s on one H100 GPU.", "r²SCAN single point (112 atoms, 12 k-points, cell with vacuum): 4 s on one H100 GPU.", "r²SCAN single point, 3 runs (16 atoms): from 51 s (264 k-points) to 2.2 min (1,350 k-points) on 4 vCPUs (Intel Xeon), summing to 4.3 min.", "r²SCAN single point (32 atoms, 675 k-points): 98 s on 16 vCPUs (AMD EPYC).", "r²SCAN relaxation in a fixed cell, 4 runs (cell with vacuum): from 90 s (128 atoms, 3 k-points, 13 steps) to 6.0 min (192 atoms, 12 k-points, 11 steps) on 16 vCPUs (AMD EPYC), summing to 12 min.", "r²SCAN single point, 11 runs (cell with vacuum): from 18 s (112 atoms, 4 k-points) to 5.1 min (192 atoms, 27 k-points) on 16 vCPUs (AMD EPYC), summing to 20 min.", "r²SCAN single point, 5 runs: from 12 s (16 atoms, 98 k-points) to 22 s (32 atoms, 40 k-points) on 4 vCPUs (AMD EPYC), summing to 88 s.", "r²SCAN single point with band energies (176 atoms, 12 k-points, bands at 14 k-points, cell with vacuum): 3.1 min on 16 vCPUs (AMD EPYC).", "r²SCAN single point with band energies, 2 runs (16 atoms, bands at 1 k-point): 5 s (49 k-points) and 6 s (64 k-points) on 4 vCPUs (AMD EPYC).", "HSE06 single point with band energies (16 atoms, 64 k-points, bands at 1 k-point): 15 s on 16 vCPUs (AMD EPYC).", "HSE06 single point, 2 runs (4 k-points, cell with vacuum): 2.8 min (112 atoms) and 5.0 min (128 atoms) on 16 vCPUs (AMD EPYC).", "Together these used 19 vCPU-hours and 8 s of an H100.", "These runs were for 5 cuts of its faces together."]}}